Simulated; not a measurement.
{"formula": "K4VP2S9", "space_group": "Pna2_1", "property": "effective masses", "method": {"name": "r²SCAN+rVV10 without spin–orbit coupling or phonons, as the bare bands' conductivity masses, averaged over each edge's carriers at 300 K", "program": "The DFT code and BoltzTraP2 26.3.1"}, "notes": ["A carrier's mass is the harmonic mean over directions.", "The distance to the next band is the least at one k-point, among the states within 0.1 eV of the edge.", "A density-of-states mass is that of one band with both spins which would hold as many carriers.", "The moments are held in their order, which a real crystal may have lost at 300 K. Another order, even of nearly the same energy, can halve or double a heavy mass.", "Values are capped at 50 mₑ. A heavier mass is only rough, and the interpolation's noise can make it far too light.", "The calculated cell is nearly 2 copies of a smaller one. That folds the bands, so the next band can be the same one, brought from another wavevector.", "The remaining notes are on the crystal's structure and ground state.", "Without a U, the gap in r²SCAN+rVV10 of a compound with moments on an open d shell can be several times too narrow.", "r²SCAN+rVV10 can choose the wrong magnetic order, or give one to a crystal that really has none."], "caution": "Some of these results are doubtful; see the notes after them.", "structure": {"cell": {"a": 19.195, "b": 6.734, "c": 12.745}, "sites": [["K", "4a", 0.0345, 0.2437, 0], ["K", "4a", 0.0678, 0.7502, 0.2003], ["K", "4a", 0.182, 0.7448, 0.6495], ["K", "4a", 0.2158, 0.2502, 0.8503], ["V", "4a", 0.125, 0.141, 0.425], ["P", "4a", 0.019, 0.7489, 0.825], ["P", "4a", 0.2308, 0.7481, 0.0252], ["S", "4a", 0.014, 0.2481, 0.4824], ["S", "4a", 0.0669, 0.4966, 0.7852], ["S", "4a", 0.0696, 0.996, 0.7827], ["S", "4a", 0.0814, 0.2484, 0.2614], ["S", "4a", 0.1248, 0.8272, 0.425], ["S", "4a", 0.1687, 0.2467, 0.5889], ["S", "4a", 0.1808, 0.4998, 0.0671], ["S", "4a", 0.1825, 0.9994, 0.0656], ["S", "4a", 0.2362, 0.2464, 0.3678]], "relaxed_in": "r²SCAN+rVV10", "starting_structure": "a measured one from the Crystallography Open Database"}, "values": {"electron_mass_mₑ": 16, "electron_masses_by_direction_mₑ": {"along b": 6.0, "along c": "over 50", "along a": "over 50"}, "electron_density_of_states_mass_mₑ": 7.5, "effective_density_of_conduction_states_at_300_K_per_cm3": 5.1e+20, "distance_to_the_next_conduction_band_of_its_spin_eV": 0.0, "distance_to_the_conduction_bottom_of_the_other_spin_eV": 0.4, "hole_mass_mₑ": 1.0, "hole_masses_by_direction_mₑ": {"along b": 0.44, "along a": 2.2, "along c": 5.1}, "hole_density_of_states_mass_mₑ": 1.5, "effective_density_of_valence_states_at_300_K_per_cm3": 4.4e+19, "distance_to_the_next_valence_band_of_its_spin_eV": 0.0, "distance_to_the_valence_top_of_the_other_spin_eV": 0.0}, "ground_state": {"method": "r²SCAN+rVV10", "program": "dft", "energy_above_hull_meV_per_atom": 0, "magnetic_order": "ferromagnetic", "kind_of_order_is_decided_in_this_method": false}, "notes_on_the_results": {"notes": ["Electrons: 6.02 mₑ along b, 86 along c and 100 along a, with a harmonic mean of 16.0. Their density-of-states mass, that of one band with both spins which would hold as many carriers as all their valleys do, is 7.47 mₑ. Two bands of one spin meet at the edge, to within 5 meV. The other spin's edge lies about 0.40 eV higher.", "The remaining notes are on the crystal's structure and ground state.", "The magnetic order is undecided, since the lowest states are too close to rank with confidence."], "on_the_method": {"known_error": "We have no test on magnets or on bands as narrow as its electrons', whose masses depend strongly on the functional, and whose real carriers often hop as small polarons."}}, "run_times": {"this_property": ["r²SCAN+rVV10 single point with band energies, 9 runs (64 atoms, 30 k-points, spin-polarised): from 65 s (bands at 1 k-point) to 12 min (bands at 160 k-points) on 16 vCPUs (AMD EPYC), summing to 61 min.", "BoltzTraP2, band interpolation and Boltzmann transport (64 atoms, 41 bands, 177 irreducible k-points): 8 s on 4 vCPUs (Intel Xeon).", "Together these used 16 vCPU-hours."]}}